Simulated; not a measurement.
{"formula": "Na2Ca3NpS6", "space_group": "C2/m", "property": "band gap", "method": {"name": "HSE06, without phonons or spin–orbit coupling", "program": "dft", "known_error": "We have no test on such magnets, and in our tests on four magnetic dioxides of actinides HSE06 missed the measured gap by 0.3 eV on average."}, "notes": ["Whether the gap is direct is judged in the zone of the magnetic cell, which is twice as large as the crystal's primitive cell and folds its bands.", "Spin–orbit coupling, which is left out, splits a partly filled f shell, and may change this gap markedly.", "The remaining notes are on the crystal's structure and ground state.", "A partly filled 5f shell has several states in r²SCAN, and a calculation can end in one that is up to 0.1 eV per atom above the lowest, with another gap and another ranking of the magnetic orders.", "The ground state's moments on neptunium are the spins alone, without the orbital moments that spin–orbit coupling brings. The real moments on neptunium, and their order, may be quite different, or they may vanish.", "r²SCAN puts the filled 5f levels of neptunium too high and the empty ones too low, so the real gap may be much wider than r²SCAN's.", "r²SCAN can choose the wrong magnetic order, or give one to a crystal that really has none."], "structure": {"cell": {"a": 6.979, "b": 12.061, "c": 6.915, "beta": 109.65}, "sites": [["Na", "4g", 0, 0.1656, 0], ["Ca", "2c", 0, 0, 0.5], ["Ca", "4h", 0, 0.3294, 0.5], ["Np", "2b", 0, 0.5, 0], ["S", "4i", 0.2687, 0, 0.2456], ["S", "8j", 0.2414, 0.3418, 0.25]], "relaxed_in": "r²SCAN", "starting_structure": "a calculated one from the Alexandria database"}, "values": {"band_gap_eV": 2.83, "gap_type": "indirect", "least_direct_gap_eV": 2.93, "band_gap_with_spin_orbit_eV": null}, "ground_state": {"method": "r²SCAN", "program": "dft", "energy_above_hull_meV_per_atom": 13, "band_gap_eV": 1.5, "band_gap_with_spin_orbit_eV": 1.41, "magnetic_order": "antiferromagnetic"}, "notes_on_the_results": {"notes": ["HSE06 with spin–orbit coupling isn't set up here for magnets. The change that the coupling makes in r²SCAN would leave a gap of 2.74 eV, but what it does to this partly filled shell there needn't hold in HSE06."]}, "run_times": {"this_property": ["HSE06 single point with band energies, 2 runs (24 atoms, 18 k-points, bands at 8 k-points, spin-polarised): 9.4 to 10 min each on 32 vCPUs (Intel Xeon).", "PBEsol+U single point, 2 runs (24 atoms, 8 k-points, spin-polarised): 28 s to 5.7 min each on 4 vCPUs (Intel Xeon).", "PBEsol+U search for the lowest filling of the orbitals (24 atoms, 8 k-points, spin-polarised, light settings): 5.8 min on 4 vCPUs (Intel Xeon).", "Together these used 11 vCPU-hours."]}}